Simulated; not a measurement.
{"formula": "BaS3", "space_group": "Aea2", "property": "relaxed structure and formation energy", "method": {"name": "r²SCAN+rVV10", "program": "dft"}, "notes": ["A learned potential took the relaxation's first steps, and DFT finished it. No distortion of lower symmetry was looked for, except any that an order of spins or orbitals brings, so the crystal may be unstable against one.", "The hull is built from a list of measured and predicted phases of these elements, in the same method. Most of those were relaxed by a learned potential and then loosely by DFT, which in a few left the potential's cell as it was.", "A label such as S1 counts that element's sites, in the structure's order.", "The formation energy is relative to bcc Ba and orthorhombic S₈.", "The gap in r²SCAN+rVV10 is typically 20 to 30% too narrow, by our tests."], "values": {"formation_energy_eV_per_atom": -1.267, "energy_above_hull_meV_per_atom": 54, "cohesive_energy_eV_per_atom": 4.13, "band_gap_eV": 1.33, "gap_is_direct": true, "least_direct_gap_eV": 1.33, "density_g_per_cm3": 3.49, "volume_Å3_per_atom": 27.81, "magnetic_order": "none", "dimensions_of_bonding": 3, "is_polar": true, "nearest_neighbours_Å": {"S–S": 2.08, "Ba–S": 3.12}, "neighbours": {"Ba": "9 S at 3.12 to 3.48 Å [1 more S at 3.94 Å]", "S1": "2 S at 2.08 Å (107° apart) and 3 Ba at 3.48 Å", "S2": "1 S at 2.08 Å and 3 Ba (1 at 3.12, 1 at 3.18 and 1 at 3.19 Å)"}, "lowest_mixture_of_other_formulas": [{"formula": "BaS2", "space_group": "C2/c", "share_of_atoms": 0.75, "formation_energy_eV_per_atom": -1.691, "structure_is_from": "the Materials Project"}, {"formula": "S", "share_of_atoms": 0.25}], "energy_above_that_mixture_meV_per_atom": 1}, "measured": ["Measured on BaS3 (P-421m): band gap 2.51 eV (nanostructure, diffuse reflectance).", "Measured on BaS3 (P-421m): density 3.94 g/cm³ (single crystal, X-ray density, X-ray diffraction).", "Measured on BaS3 (P-421m): density 3.94 g/cm³.", "Measured on BaS3 (P-421m): optical gap 2.6 eV (give or take 0.1, at room temperature, from a Tauc plot of transmittance, on a polycrystalline film).", "Measured on BaS3 (P21212): volume 24.16 Å³/atom (diffraction)."], "structure": {"cell": {"a": 6.95, "b": 8.625, "c": 7.421}, "sites": [["Ba", "4a", 0, 0, 0], ["S", "4a", 0, 0, 0.4691], ["S", "8b", 0.1279, 0.1644, 0.6352]], "relaxed_in": "r²SCAN+rVV10", "before_relaxation": {"source": "a calculated one from the Alexandria database", "space_group": "Aea2", "cell": {"a": 7.159, "b": 8.579, "c": 7.716}, "sites": [["Ba", "4a", 0, 0, 0], ["S", "4a", 0, 0, 0.479], ["S", "8b", 0.1322, 0.1613, 0.6399]]}}, "notes_on_the_results": {"notes": ["Through its 9 S, Ba shares edges with 4 Ba, and corners with 10 Ba.", "The crystal lies 54 meV per atom above another structure of this formula, one from the Materials Project in space group P-42_1m. That structure has a formation energy of −1.321 eV per atom and 24.6 Å³ per atom, and is listed with 8 atoms in its primitive cell. On its own mesh of k-points, that structure's gap is 1.8 eV in r²SCAN+rVV10. The Materials Project or the COD lists a sample in that space group.", "The relaxed crystal is itself among the listed phases, one built by analogy with a form of SrS₃.", "No moments survive from a start with parallel spins.", "The band gap is direct, at the zone-boundary point k = (0, 1, 0). Here k is in the reciprocal axes of the conventional cell."], "on_the_method": {"known_error": "On compounds with a large volume per atom in our tests, it missed measured formation enthalpies by 0.06 eV per atom and volumes by 1.7% on average. Its competing phases and elements may have used any of our builds. Put on one zero, their energies agreed within 0.13 meV per atom in nine of ten, but about one magnetic run in fifty ended in another state."}}, "run_times": {"relaxation_and_ground_state": ["The learned potential PET-MAD, first guess at the structure, which DFT may not use (8 atoms): 10 s on 4 vCPUs (AMD EPYC).", "r²SCAN+rVV10 single point, 2 runs (8 atoms): 10 s (36 k-points, spin-polarised) and 11 s (192 k-points) on 4 vCPUs (AMD EPYC).", "r²SCAN+rVV10 relaxation (8 atoms, 36 k-points, 6 steps): 10 s on 4 vCPUs (AMD EPYC).", "r²SCAN+rVV10 single point with band energies, 2 runs (8 atoms, 36 k-points): 6 s (bands at 4 k-points) and 14 s (bands at 66 k-points) on 4 vCPUs (AMD EPYC).", "Together these used 4.1 vCPU-minutes."]}}